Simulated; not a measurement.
{"formula": "Sr2SmNbO6", "space_group": "P2_1/c", "property": "band gap", "method": {"name": "HSE06, without phonons or spin–orbit coupling", "program": "our DFT code"}, "notes": ["HSE06's band edges were sought on its k-mesh, at points where the ground state's bands lie at or near their edges, and where its own levels pointed to a narrower gap. So a place that symmetry doesn't fix is usually taken from those bands, and is only rough.", "Real 4f levels can lie within the gap, and absorb light below it.", "Coordinates of k are in the reciprocal axes of the conventional cell.", "The remaining notes are on the crystal's structure and ground state.", "Sm is calculated as trivalent, with its 4f electrons held in the core, so their moment and levels are left out. Its PAW file is pslibrary's, regenerated with an added f projector that was set by agreement with VASP.", "Sm's empty 4f level may really lie below the conduction band, and narrow the gap."], "caution": "The crystal's structure or ground state is in some doubt; see the notes after the results.", "values": {"band_gap_eV": 4.8, "gap_type": "indirect", "valence_top_at": "near k = (0.03, 0.34, −0.31)", "conduction_bottom_at": "Γ", "least_direct_gap_eV": 4.91, "least_direct_gap_at": "Γ"}, "structure": {"cell": {"a": 5.845, "b": 5.969, "c": 10.15, "beta": 124.89}, "sites": [["Sr", "4e", 0.2599, 0.0428, 0.7491], ["Sm", "2a", 0, 0, 0], ["Nb", "2d", 0.5, 0, 0.5], ["O", "4e", 0.1789, 0.0313, 0.2695], ["O", "4e", 0.2712, 0.6898, 0.0454], ["O", "4e", 0.3653, 0.2258, 0.0515]], "relaxed_in": "r²SCAN", "starting_structure": "a calculated one from the Materials Project"}, "ground_state": {"method": "r²SCAN", "program": "our DFT code", "energy_above_hull_meV_per_atom": 0, "band_gap_eV": 3.76, "magnetic_order_without_4f_moments": "none"}, "notes_on_the_results": {"notes": ["The remaining notes are on the crystal's structure and ground state.", "Learned potentials relaxed some other structures of this formula and put them higher, and DFT didn't calculate them, so one may still be lower."], "on_the_method": {"known_error": "In our tests on 35 oxides of early transition metals to which it gave over 4 eV, HSE06's gap was always wider than the measured one, mostly an edge of absorption, by 1.0 eV on average."}}, "run_times": {"this_property": ["Our DFT code, HSE06 single point with band energies (20 atoms, 24 k-points, bands at 8 k-points): 2.2 min on 16 vCPUs (AMD EPYC)."]}}